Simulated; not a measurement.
{"material": "Pm-3m YbIn(110) on C2/m TaAs₂(100)", "family": "joints between two conductors", "design": {"substrate": "TaAs2", "film": "YbIn", "fit": 1}, "method": "One abrupt interface between two stoichiometric slabs in vacuum, at 0 K, with the film strained to the substrate. Indices are on the axes of each space group's standard setting. Each crystal was relaxed beforehand in r²SCAN+rVV10 in VASP. The learned potential PET-MAD ranked its faces and endings, and with D3 chose the arrangement, and but for magnetic metals and some other magnets set the film's thinning and inner displacements and each slab's far face, which DFT holds as they are. r²SCAN+rVV10 in our DFT code (PAW, 480 eV, dipole correction) relaxed up to 6 Å on each side of the interface, and the same atoms of each slab alone, for up to three pairs of endings. The values are those of the pair with the highest work of separation less the cost of its two cuts, which is the potential's less what the bare slabs gain in DFT.", "check_against_measurements": {"summary": "The works were compared with published values for 30 pairs. The 6 pairs of solid elements, whose values rest on estimated surface energies, were 0.27 J/m² off (root mean square), but the 24 of a metal on a carbide, nitride or boride, mostly measured as liquid drops and then raised by 28% (the median by which the solid metals' calculated surface energies exceed their liquids' measured surface tensions), were 1.3 J/m² too high on average, and their differences hardly beat predicting none (1.15 against 1.26 J/m²). The work functions of 41 faces, nearly all of elements, were 0.31 eV off, and 0.11 eV too low on average. Works between other compounds, and the distance, are unchecked. About a fifth of the library was added after this comparison: most of its magnets, ordered alloys and semimetals, every crystal of over 24 atoms, and those with Pr, Nd or a noble gas.", "properties": {"work of separation": {"bar": "missed, with an error in a change of 1.18 J/m², against a bar of 0.45 and 1.44 for predicting no change", "least_change_taken_as_resolved": "1.45 J/m²"}, "contact potential": {"bar": "missed, with an error in a change of 0.41 eV, against a bar of 0.30 and 0.82 for predicting no change", "least_change_taken_as_resolved": "0.45 eV"}}}, "warnings": ["Nothing tests how far the two crystals would react in time, or whether this interface could be grown. Other faces, endings or oxygen contents can give very different values."], "caution": "Some of these results are doubtful; see the notes after them.", "substrate": {"formula": "TaAs2", "space_group": "C2/m", "lattice_lengths_A": [9.348, 3.406, 7.78], "face": "(100)", "cells_in_the_ending": 1, "outer_planes_before_relaxing": "As, TaAs at 0.4 Å, TaAs at 2.1 Å, As at 2.5 Å", "on_the_relaxed_bare_face": "each element's outermost atom lies at a depth of 0.0 Å for As and 0.7 Å for Ta", "bare_work_function_eV": 4.97}, "film": {"formula": "YbIn", "space_group": "Pm-3m", "lattice_lengths_A": [3.741, 3.741, 3.741], "face": "(110)", "cells_in_the_ending": 1, "outer_planes_before_relaxing": "YbIn, YbIn at 2.6 Å", "on_the_relaxed_bare_face": "each element's outermost atom lies at a depth of 0.0 Å for Yb and 0.2 Å for In", "note": "The lattice lengths are the unstrained crystal's, and the bare levels the strained film's.", "bare_work_function_eV": 3.59}, "fit": "4 cells of YbIn(110) on 3 of TaAs₂(100), with [001] along [001], in 79.5 Å² and 94 atoms; the film is strained by +4.0% and −3.4% in the plane and −1.1% along its normal", "values": {"work_of_separation_J_per_m2": 2.15, "shortest_distance_across_A": 2.66, "contact_potential_eV": -1.39}, "standard_errors": {}, "definitions": {"work_of_separation_J_per_m2": "The energy to part the interface into two relaxed slabs, with the film still strained.", "shortest_distance_across_A": "The shortest distance between an atom of the substrate and one of the film.", "contact_potential_eV": "The film's work function less the substrate's, on the bare faces that join."}, "search": ["the learned potential PET-MAD, with D3's dispersion, relaxed 32 placings, and has a work of separation of 1.96 J/m² for this one", "TaAs₂ ends, before relaxing and in one cell of its face, in As, TaAs at 0.4 Å, TaAs at 2.1 Å, As at 2.5 Å", "YbIn ends, before relaxing and in one cell of its face, in YbIn, YbIn at 2.6 Å", "the potential has no spin, and was given Ca in place of Yb"], "other_endings": [], "bonding": "shortest distance across 2.66 Å (Yb–As, the film's atom first); contacts within 1.17 times their covalent radii and 0.7 Å of both atoms' shortest: Yb–As 12.6 per nm² at 2.66–3.23 Å, In–As 5.0 per nm² at 2.69–2.99 Å, In–Ta 3.8 per nm² at 3.01–3.20 Å, Yb–Ta 5.0 per nm² at 3.16–3.54 Å", "structure": {"cell_A": [[0.0, 7.78, 0.0], [-10.218, 0.0, 0.0], [0.0, 0.0, 38.4]], "symbols": "As As Ta Ta As As As As Ta Ta As As As As Ta Ta As As As As Ta Ta As As As As Ta Ta As As As As Ta Ta As As As As Ta Ta As As As As Ta Ta As As As As Ta Ta As As Yb In Yb In Yb In Yb In Yb In Yb In Yb In Yb In Yb In Yb In Yb In Yb In Yb In Yb In Yb In Yb In Yb In Yb In Yb In Yb In", "substrate_atoms": 54, "positions_from_the_learned_potential_A": [[-3.4, 5.87, 7.3], [-5.1, 2.58, 7.59], [-5.11, 7.7, 7.89], [-6.81, 3.84, 9.21], [-3.4, 1.18, 9.42], [-5.11, 5.9, 9.81], [-5.11, 3.36, 11.28], [-3.4, 0.31, 11.72], [-3.4, 5.42, 11.83], [-5.11, 1.53, 13.33], [-5.11, 6.63, 13.46], [-3.41, 3.59, 13.88], [-3.4, 1.01, 15.33], [-5.15, 5.74, 15.72], [-5.1, 3.09, 15.95], [-6.89, 6.95, 17.26], [-3.43, 4.23, 17.8], [-5.06, 0.95, 17.69], [-10.21, 5.87, 7.3], [-1.7, 2.58, 7.59], [-1.7, 7.7, 7.89], [-3.4, 3.84, 9.21], [-10.22, 1.18, 9.42], [-1.7, 5.9, 9.81], [-1.7, 3.36, 11.28], [-10.22, 0.31, 11.72], [-10.22, 5.42, 11.83], [-1.7, 1.53, 13.33], [-1.7, 6.63, 13.46], [-0.01, 3.59, 13.87], [-0.0, 1.05, 15.35], [-1.67, 5.74, 15.72], [-1.72, 3.09, 15.95], [-3.41, 6.86, 17.26], [-10.2, 4.25, 17.66], [-1.74, 0.95, 17.68], [-6.81, 5.87, 7.3], [-8.51, 2.58, 7.59], [-8.51, 7.7, 7.89], [-10.22, 3.84, 9.21], [-6.81, 1.18, 9.42], [-8.51, 5.9, 9.81], [-8.51, 3.36, 11.28], [-6.81, 0.31, 11.72], [-6.81, 5.42, 11.83], [-8.52, 1.54, 13.32], [-8.51, 6.65, 13.44], [-6.8, 3.59, 13.86], [-6.81, 1.05, 15.35], [-8.51, 5.76, 15.68], [-8.51, 3.13, 15.91], [-10.15, 6.95, 17.26], [-6.82, 4.27, 17.66], [-8.53, 1.12, 17.82], [-5.72, 5.69, 31.1], [-3.16, 7.63, 30.6], [-3.17, 5.69, 27.99], [-5.72, 7.63, 28.39], [-5.72, 5.69, 25.41], [-3.16, 7.64, 25.41], [-3.36, 5.73, 22.77], [-5.7, 0.14, 22.58], [-5.51, 5.66, 19.88], [-3.44, 0.32, 20.09], [-0.61, 5.69, 31.1], [-8.27, 7.63, 30.6], [-8.27, 5.69, 27.99], [-0.61, 7.63, 28.39], [-0.61, 5.69, 25.41], [-8.27, 7.64, 25.41], [-8.03, 5.66, 22.78], [-0.56, 7.35, 22.54], [-1.4, 5.64, 19.76], [-8.56, 7.24, 20.02], [-5.72, 1.8, 31.1], [-3.16, 3.74, 30.6], [-3.17, 1.8, 27.99], [-5.72, 3.74, 28.39], [-5.72, 1.8, 25.41], [-3.16, 3.75, 25.41], [-2.9, 1.72, 22.88], [-5.65, 3.48, 22.64], [-6.47, 2.02, 19.77], [-3.41, 3.28, 20.38], [-0.61, 1.8, 31.1], [-8.27, 3.74, 30.6], [-8.27, 1.8, 27.99], [-0.61, 3.74, 28.39], [-0.61, 1.8, 25.41], [-8.27, 3.75, 25.41], [-8.47, 1.81, 22.73], [-0.65, 4.01, 22.61], [-0.41, 1.96, 19.87], [-8.58, 4.33, 19.98]], "relaxed_positions_A": [[-3.4, 5.87, 7.3], [-5.1, 2.58, 7.59], [-5.11, 7.7, 7.89], [-6.81, 3.84, 9.21], [-3.4, 1.18, 9.42], [-5.11, 5.9, 9.81], [-5.11, 3.36, 11.28], [-3.4, 0.31, 11.72], [-3.4, 5.42, 11.83], [-5.1, 1.53, 13.34], [-5.11, 6.62, 13.47], [-3.4, 3.59, 13.88], [-3.4, 1.03, 15.35], [-5.18, 5.71, 15.72], [-5.1, 3.08, 15.96], [-6.89, 6.96, 17.28], [-3.41, 4.23, 17.78], [-5.03, 0.9, 17.81], [-10.21, 5.87, 7.3], [-1.7, 2.58, 7.59], [-1.7, 7.7, 7.89], [-3.4, 3.84, 9.21], [-10.22, 1.18, 9.42], [-1.7, 5.9, 9.81], [-1.7, 3.36, 11.28], [-10.22, 0.31, 11.72], [-10.22, 5.42, 11.83], [-1.7, 1.53, 13.34], [-1.69, 6.62, 13.47], [0.0, 3.58, 13.87], [0.01, 1.08, 15.39], [-1.63, 5.7, 15.72], [-1.71, 3.08, 15.97], [-3.39, 6.83, 17.23], [-10.18, 4.15, 17.74], [-1.76, 0.91, 17.81], [-6.81, 5.87, 7.3], [-8.51, 2.58, 7.59], [-8.51, 7.7, 7.89], [-10.22, 3.84, 9.21], [-6.81, 1.18, 9.42], [-8.51, 5.9, 9.81], [-8.51, 3.36, 11.28], [-6.81, 0.31, 11.72], [-6.81, 5.42, 11.83], [-8.51, 1.54, 13.34], [-8.51, 6.64, 13.45], [-6.8, 3.58, 13.87], [-6.81, 1.08, 15.39], [-8.51, 5.74, 15.69], [-8.51, 3.12, 15.95], [-10.14, 6.96, 17.28], [-6.82, 4.16, 17.75], [-8.51, 1.17, 17.91], [-5.81, 5.77, 31.06], [-3.26, 7.71, 30.56], [-3.26, 5.77, 27.95], [-5.82, 7.72, 28.36], [-5.81, 5.77, 25.37], [-3.26, 7.72, 25.37], [-3.34, 5.74, 22.7], [-5.75, 0.04, 22.59], [-5.5, 5.62, 19.8], [-3.37, 0.22, 20.21], [-0.7, 5.77, 31.06], [-8.37, 7.71, 30.56], [-8.37, 5.77, 27.95], [-0.71, 7.72, 28.36], [-0.7, 5.77, 25.37], [-8.37, 7.72, 25.37], [-8.26, 5.89, 22.81], [-0.75, 7.58, 22.53], [-1.32, 5.58, 19.74], [-8.54, 6.89, 19.83], [-5.81, 1.88, 31.06], [-3.26, 3.82, 30.56], [-3.26, 1.88, 27.95], [-5.82, 3.83, 28.36], [-5.81, 1.88, 25.37], [-3.26, 3.83, 25.37], [-3.14, 1.87, 22.87], [-5.85, 3.73, 22.58], [-6.47, 1.86, 19.83], [-3.41, 3.22, 20.27], [-0.7, 1.88, 31.06], [-8.37, 3.82, 30.56], [-8.37, 1.88, 27.95], [-0.71, 3.83, 28.36], [-0.7, 1.88, 25.37], [-8.37, 3.83, 25.37], [-8.45, 1.8, 22.74], [-0.66, 3.93, 22.61], [-0.33, 1.86, 19.87], [-8.48, 4.02, 20.42]], "largest_force_eV_per_A": 0.068}, "notes_on_the_results": {"warnings": ["TaAs₂ has few states at its Fermi level, which its faces, strain or doping can therefore move, and it's calculated without spin–orbit coupling."]}, "run_times": ["structure search with the learned potential PET-MAD and D3 (94 atoms): 118 s on 16 vCPUs (AMD EPYC).", "r²SCAN+rVV10 relaxation of a slab in our DFT code, 2 runs (40 to 94 atoms): 204 to 3,956 s each on 16 vCPUs (AMD EPYC).", "r²SCAN+rVV10 single point of a slab in our DFT code (94 atoms): 1,115 s on 60 vCPUs (AMD EPYC).", "r²SCAN+rVV10 relaxation of a slab in our DFT code (54 atoms): 50 s on 16 vCPUs (AMD EPYC).", "r²SCAN+rVV10 single point of a slab in our DFT code (54 atoms): 202 s on 16 vCPUs (Intel Xeon).", "r²SCAN+rVV10 single point of a slab in our DFT code (40 atoms): 794 s on 16 vCPUs (AMD EPYC)."]}